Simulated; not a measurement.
{"formula": "Sr3Ni2Sn4", "space_group": "C2/m", "property": "Mössbauer parameters", "of": {"nucleus": "119Sn"}, "method": {"name": "r²SCAN", "program": "dft", "known_error": "In our tests its isomer shifts missed 27 measured ones by 0.12 mm/s on average, and its splittings were typically a quarter off, and too large for tin(II)."}, "notes": ["The parameters are for atoms at rest. Velocities are for the γ ray of 23.87 keV. The splitting has the sign of eQVzz, for the excited level's tabulated quadrupole moment Q of −132 mb (Stone, IAEA, INDC(NDS)-0833, 2021). A site's number counts its element's sites in the structure's order.", "The isomer shift is against CaSnO₃ or SnO₂, from the density at the nucleus by a straight line that is fitted to the measured shifts of 27 sites. How well it ranks similar crystals hasn't been tested.", "Spin–orbit coupling is left out, which can move the gradients at and beside Sn. In our tests it moved some heavy elements' by next to nothing, and Bi's in Bi₂Se₃ by over half."], "structure": {"cell": {"a": 11.754, "b": 4.661, "c": 8.998, "beta": 104.87}, "sites": [["Sr", "2a", 0, 0, 0], ["Sr", "4i", 0.3912, 0, 0.3107], ["Ni", "4i", 0.3136, 0, 0.6464], ["Sn", "4i", 0.1245, 0, 0.4138], ["Sn", "4i", 0.2838, 0, 0.9145]], "relaxed_in": "r²SCAN", "starting_structure": "a calculated one from the Alexandria database"}, "values": {"sites": {"Sn1": {"isomer_shift_mm_per_s": 1.98, "quadrupole_splitting_mm_per_s": 1.46, "Vzz_1e21_V_per_m2": -16.4, "asymmetry": 0.69, "Vzz_axis": "along b"}, "Sn2": {"isomer_shift_mm_per_s": 2.06, "quadrupole_splitting_mm_per_s": 1.44, "Vzz_1e21_V_per_m2": -16.1, "asymmetry": 0.69, "Vzz_axis": "at 56° to its shortest bond (to Ni)"}}, "mean_isomer_shift_mm_per_s": 2.02}, "ground_state": {"method": "r²SCAN", "program": "dft", "energy_above_hull_meV_per_atom": 55, "magnetic_order": "none"}, "notes_on_the_results": {"notes": ["By Löwdin's projections, Sn1's valence shell holds 1.42 s and 2.96 p electrons, of which the p orbital along the axis of Vzz holds 1.08 electrons, and the two across it 0.94 each on average; Sn2's valence shell holds 1.37 s and 2.90 p electrons, of which the p orbital along the axis of Vzz holds 1.13 electrons, and the two across it 0.89 each on average. These counts move charge from anions to cations, so they compare only between sites with like neighbours, and to about 0.03 electron. In our tests such counts followed large changes of a gradient, but not always those of about 10%. In a few test crystals an s electron was worth about +3.6 mm/s of shift, and a p electron −0.4."]}, "run_times": {"this_property": ["r²SCAN single point with electric field gradients, 2 runs (9 atoms): 12 s (810 k-points) and 46 s (1,728 k-points) on 16 vCPUs (AMD EPYC).", "r²SCAN single point (9 atoms, 450 k-points): 20 s on 16 vCPUs (AMD EPYC).", "Together these used 21 vCPU-minutes."]}}